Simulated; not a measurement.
{"formula": "Tb3CuSnS7", "space_group": "P6_3", "property": "point defect", "of": {"defect": "Tb vacancy"}, "method": {"name": "HSE06 supercell at one k-point, with the atoms held where r²SCAN left them after a search in PBEsol, and corrected for its size", "program": "VASP 6.6.1, with our DFT code for the band gap and the permittivities, and pydefect 0.10.1 for the correction"}, "notes": ["Charges from +1 to −3 were calculated, in a supercell of 48 atoms whose images lie 9.8 Å apart. There, at one mean-value k-point, away from Γ, VASP relaxed 43 defect structures with PBEsol, and then, with r²SCAN, the best at each charge that the defect held. A relaxation stops, often at its first step in the second functional, once it is predicted to gain under 4 meV more in the first or 8 meV in the second, and that gain is counted. One that runs out of steps may have up to 50 meV left. The size correction (after Kumagai and Oba) uses a static permittivity of 14.5 to 15.6 by axis.", "At a charge of −1 or above, the vacancy's holes can bond the anions around it in many ways. So further starting structures brought those anions together, or moved one towards the empty site. The most promising new structures, if any, were also relaxed in r²SCAN, and count where it finds them clearly lower. A still lower one isn't ruled out.", "Only the nearest neighbours are listed, so longer bonds may be left out.", "The remaining notes are on the crystal's structure and ground state.", "Tb is calculated as trivalent, with its 4f electrons held in the core, so their moment and levels are left out. Its PAW file is pslibrary's, regenerated with an added f projector that was set by agreement with VASP.", "r²SCAN puts Cu's and Ag's filled d levels too high, so such a compound's gap is typically 0.6 to 1.1 eV too narrow, and can close.", "The ground state's values with spin–orbit coupling are our DFT code's without it, plus the changes that VASP finds in r²SCAN, since our DFT code can't add it with our PAW files that hold 4f electrons in the core."], "caution": "Some of these results are doubtful; see the notes after them.", "values": {"host_band_gap_eV": 2.56, "stable_charges": null, "transition_levels": [{"charges": "+1/-2", "above_valence_band_eV": null, "below_conduction_band_eV": null}, {"charges": "-2/-3", "above_valence_band_eV": 1.15, "below_conduction_band_eV": 1.41}]}, "structure": {"cell": {"a": 9.756, "c": 6.251}, "sites": [["Tb", "6c", 0.1522, 0.3601, 0], ["Cu", "2a", 0, 0, 0.1122], ["Sn", "2b", "1/3", "2/3", 0.4342], ["S", "2b", "1/3", "2/3", 0.815], ["S", "6c", 0.0829, 0.5615, 0.2555], ["S", "6c", 0.1152, 0.2604, 0.5802]], "relaxed_in": "r²SCAN", "starting_structure": "a calculated one from the Materials Project"}, "ground_state": {"method": "r²SCAN", "program": "our DFT code", "energy_above_hull_meV_per_atom": 1, "magnetic_order_without_4f_moments": "none"}, "notes_on_the_results": {"notes": ["VASP then ran HSE06 on five of the defect's structures and on the perfect cell, with the atoms held. Those are the states that were stable in r²SCAN or might become so, and the hybrid hasn't tested any other charge. The valence-band top is the perfect cell's highest level, moved by r²SCAN's step from its k-point to the true top, and the gap of 2.6 eV is HSE06's by our DFT code. These values leave out spin–orbit coupling, which hardly changes the ground state's gap. The 4f electrons of Tb are held in the core, so any band edge, level or trapping that they would bring is left out.", "The study in r²SCAN has these doubts. The closed shell at a charge of −1 came out unstable beside a stable open one, from whose structure it wasn't started. So a lower form or spin of it may have been missed, and its energy and levels aren't settled. That charge may be the lowest in mid-gap, so the energy there isn't settled. With the Fermi level at the valence-band top, Sn on Tb's site and a distant vacancy of Sn together cost 0.7 eV less, so there this vacancy may turn into such a pair. The hybrid ran only on its structures, so a level beside a charge of −1 isn't settled here either.", "As the Fermi level rises through the gap, the defect's charge seems to go from +1 to −2, then −3. (+1/−2) isn't settled, and came out 0.82 eV above the valence-band top and 1.74 eV below the conduction-band bottom. It takes more than one electron at once (negative U), and there the charge 0 lies 0.42 eV higher and −1 lies 0.64 eV higher. (−2/−3) lies 1.15 eV above the valence-band top and 1.41 eV below the conduction-band bottom.", "Counting from the valence-band top, the study from r²SCAN's energies, in the same gap, has (+1/−2) at 0.71 eV; (−2/−3) at 1.23 eV. Not all of that study's levels are settled.", "At a charge of −3, its 7 nearest S (at first 2.73 to 3.15 Å away) move by up to 0.4 Å outwards, and its nearest Cu (at first 3.13 Å away) moves about 0.1 Å inwards. At a charge of −2, with one unpaired electron and 49% of the atoms' spin on one Cu, its 7 nearest S (at first 2.73 to 3.15 Å away) move by up to 0.4 Å outwards and 0.1 Å inwards, and its nearest Cu (at first 3.13 Å away) moves about 0.1 Å inwards. At a charge of +1, one S atom nearby moves 1.7 Å towards the site, and then has 2 S at 2.11 Å.", "HSE06 often makes so wide a gap too narrow, by a few tenths of an eV or, in the widest, by over 2 eV, so levels may lie further from one edge or both than is given, and one just inside the true gap may be missed."], "on_the_method": {"known_error": "This sort of defect wasn't checked systematically, but donors' levels deeper than 0.1 eV were 0.3 eV from measured ones on average, and anion vacancies' 0.5 eV."}}, "run_times": {"this_property": ["Our DFT code, r²SCAN single point (24 atoms, 36 k-points): 23 s on 4 vCPUs (AMD EPYC).", "Our DFT code, HSE06 single point with band energies (24 atoms, 36 k-points, bands at 1 k-point): 4.8 min on 16 vCPUs (AMD EPYC).", "Our DFT code, r²SCAN single point with band energies (24 atoms, 45 k-points, bands at 4 k-points): 35 s on 4 vCPUs (AMD EPYC).", "Our DFT code, r²SCAN DFPT Γ-point phonons, permittivity and Born charges with their ground state (24 atoms, 45 k-points, 288-point k-mesh for the field's response in a reduced basis): 32 min on 16 vCPUs (AMD EPYC).", "pydefect, finite-size charge corrections, 51 runs: 2 to 3 s each on 4 vCPUs (Intel Xeon), summing to 1.8 min.", "Its runs, timed or not, include those on the perfect crystal, and the semilocal search for the defect's structures."]}}